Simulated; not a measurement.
{"formula": "KRaYB6O12", "space_group": "R3", "property": "refractive index and optical absorption", "method": {"name": "r²SCAN by independent particles, moved to HSE06's gap, without excitons, local fields, phonons or spin–orbit coupling", "program": "dft", "known_error": "In our tests on 54 crystals with direct gaps over 1.2 eV, it missed the refractive index measured below the gap by 3% on average, while Abbe numbers were about a quarter too high, and absorption near the edge was often only half the measured."}, "notes": ["The onsets share the error of HSE06's gap. In our tests on 19 crystals other than halides to which it gave over 6 eV, HSE06 missed the measured gap, mostly an edge of absorption, by 0.65 eV on average, and was usually too narrow.", "The remaining notes are on the crystal's structure and ground state.", "Nearly all the compounds of Ra from which the hull is built are copies of like elements' compounds, so a missing competing phase is likelier than usual.", "The gap in r²SCAN is typically 20 to 30% too narrow, by our tests."], "values": {"refractive_index_at_long_wavelengths": 1.62, "electronic_permittivity": 2.64, "refractive_index_at_589_nm": 1.64, "refractive_index_at_589_nm_by_polarisation": {"across c": 1.66, "along c": 1.58}, "birefringence_at_long_wavelengths": 0.076, "birefringence_at_589_nm": 0.079, "abbe_number": 70, "onset_of_direct_absorption_at_1_per_μm_eV": 7.39, "onset_above_band_gap_eV": 0.52, "onset_of_direct_absorption_at_10_per_μm_eV": 8.33, "direct_absorption_at_589_nm_per_μm": 0, "efficiency_of_an_ideal_solar_cell_0.5_μm_thick_by_direct_absorption_percent": 0.0}, "structure": {"cell": {"a": 7.263, "c": 17.631}, "sites": [["K", "3a", 0, 0, 0.0004], ["Ra", "3a", 0, 0, 0.4252], ["Y", "3a", 0, 0, 0.212], ["B", "9b", 0.049, 0.2156, 0.7993], ["B", "9b", 0.1708, 0.7211, 0.2959], ["O", "9b", 0.0179, 0.7705, 0.2949], ["O", "9b", 0.053, 0.2106, 0.6293], ["O", "9b", 0.0889, 0.4144, 0.8015], ["O", "9b", 0.1715, 0.7137, 0.4648]], "relaxed_in": "r²SCAN", "starting_structure": "a guess, made by putting other elements into another crystal's structure, with its cell estimated from like compounds, by learned potentials and a fit to DFT's volumes"}, "ground_state": {"method": "r²SCAN", "program": "dft", "energy_above_hull_meV_per_atom": 9, "magnetic_order": "none"}, "notes_on_the_results": {"notes": ["Every transition is moved up by 1.12 eV, which makes the least direct gap 6.95 eV, as in HSE06. The band gap in HSE06 is 6.87 eV, and without phonons nothing is absorbed between the two.", "The transition across r²SCAN's least direct gap, at Γ, is weak: its Kane energy 2|p|²/m is 0.02 eV, as a mean over polarisations (0.00 across c and 0.06 along c). The first transition at that point whose mean Kane energy is 1 eV or more lies 0.42 eV higher.", "Direct absorption that is under 1 per μm, but can still matter in a thick piece, begins at the least direct gap of 6.95 eV.", "Some polarisation reaches 1 per μm at 7.37 eV, and at 7.62 eV all of them do, a spread of 0.25 eV. By axis, it is first reached at 7.37 eV across c and 7.62 eV along c.", "Up to 14 eV, the mean ε₂, smoothed by 0.1 eV, has peaks of 3.4 at 9.8 eV, 2.7 at 10.6 eV and 2.7 at 11.5 eV."]}, "run_times": {"this_property": ["HSE06 single point with band energies (21 atoms, 3×3×3 k-mesh, bands at 4 k-points): 55 s on 16 vCPUs (Intel Xeon).", "r²SCAN single point with independent-particle optics, 2 runs (21 atoms, 4×4×4 k-mesh): 67 s (1 k-point for the optics, 52 empty bands) and 13 min (74 empty bands, k·p interpolation between the k-points) on 4 vCPUs (Intel Xeon).", "Together these used 70 vCPU-minutes."]}}